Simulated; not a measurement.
{"formula": "BaSr3Ti4O12", "space_group": "I4mm", "property": "Seebeck coefficient against doping and temperature", "of": {"carriers": "holes"}, "method": {"name": "Boltzmann equation at a constant relaxation time, on HSE06's bands with spin–orbit coupling, as our own script fitted them to its levels and r²SCAN's", "program": "The DFT code and BoltzTraP2 26.3.1"}, "notes": ["BoltzTraP2 interpolated the bands from 141 k-points that symmetry leaves distinct, and misses further points near the edges by about 1 meV.", "Each mass is that of one parabolic band with as many holes and the same conductivity or Seebeck coefficient.", "The values without an axis are for grains of all orientations side by side.", "While one sign of carrier conducts, the coefficient depends on how the relaxation time changes with energy, and not on its length. The second set of values has scattering in proportion to the density of states, which in doped crystals missed measurements by more, nearly always falling short, and sometimes had the wrong sign.", "Doping only moves the Fermi level in the static crystal's bands, which is crude at 10²¹ per cm³. Phonon drag and polarons are left out, and whether the crystal can be so doped or so heated isn't calculated.", "The remaining notes are on the crystal's structure and ground state.", "The gap in r²SCAN is typically 20 to 30% too narrow, by our tests."], "caution": "Some of these results are doubtful; see the notes after them.", "structure": {"cell": {"a": 7.844, "c": 7.927}, "sites": [["Ba", "2a", 0, 0, 0.0004], ["Sr", "2a", 0, 0, 0.4955], ["Sr", "4b", 0, 0.5, 0.4962], ["Ti", "8c", 0.2497, 0.2497, 0.744], ["O", "8c", 0.2472, 0.2472, 0.5089], ["O", "8d", 0.2512, 0, 0.2589], ["O", "8d", 0.2527, 0, 0.7565]], "relaxed_in": "r²SCAN", "starting_structure": "an ordered model of a disordered alloy, made by putting other elements into a structure from the Materials Project or the Crystallography Open Database and relaxing it with the learned potential PET-OMat"}, "values": {"net_doping_per_cm3": [1e+18, 1e+19, 1e+20, 1e+21], "seebeck_coefficient_microvolt_per_K": {"300 K": [623, 426, 239, 108], "600 K": [750, 552, 357, 183], "900 K": [811, 613, 416, 227]}, "seebeck_coefficient_with_scattering_by_density_of_states_microvolt_per_K": {"300 K": [539, 342, 159, 46], "600 K": [659, 461, 268, 116], "900 K": [735, 537, 341, 168]}, "seebeck_coefficient_by_axis_microvolt_per_K": {"a": {"300 K": [619, 422, 234, 94], "600 K": [734, 536, 341, 167], "900 K": [795, 597, 400, 212]}, "c": {"300 K": [748, 554, 389, 234], "600 K": [877, 679, 479, 263], "900 K": [887, 689, 490, 282]}}, "conductivity_over_relaxation_time_1e18_per_ohm_m_s": {"300 K": [0.019, 0.19, 1.9, 16], "600 K": [0.016, 0.16, 1.6, 15], "900 K": [0.015, 0.15, 1.5, 15]}, "conductivity_over_relaxation_time_by_axis_1e18_per_ohm_m_s": {"a": {"300 K": [0.028, 0.28, 2.7, 21], "600 K": [0.022, 0.22, 2.2, 19], "900 K": [0.019, 0.19, 1.9, 17]}, "c": {"300 K": [0.0018, 0.018, 0.19, 4.7], "600 K": [0.0054, 0.054, 0.56, 7.7], "900 K": [0.008, 0.08, 0.81, 9.2]}}, "fermi_level_below_the_valence_band_top_eV": {"300 K": [-0.12, -0.06, 0.01, 0.11], "600 K": [-0.31, -0.19, -0.07, 0.08], "900 K": [-0.52, -0.34, -0.16, 0.04]}, "conductivity_mass_in_electron_masses": {"300 K": [1.5, 1.5, 1.5, 1.8], "600 K": [1.7, 1.7, 1.7, 1.8], "900 K": [1.9, 1.9, 1.9, 1.9]}, "seebeck_mass_in_electron_masses": {"300 K": [2.7, 2.7, 2.9, 4.0], "600 K": [3.6, 3.7, 3.7, 4.1], "900 K": [3.9, 3.9, 3.9, 4.0]}, "highest_power_factor_over_relaxation_time_1e10_W_per_m_K2_s": {"300 K": 19, "600 K": 51, "900 K": 75}, "doping_at_that_power_factor_per_cm3": {"300 K": 1e+21, "600 K": 1e+21, "900 K": 1e+21}, "seebeck_coefficient_at_that_power_factor_microvolt_per_K": {"300 K": 108, "600 K": 183, "900 K": 227}, "gap_of_these_bands_eV": 3.34}, "ground_state": {"method": "r²SCAN", "program": "dft", "energy_above_hull_meV_per_atom": 5, "magnetic_order": "none"}, "notes_on_the_results": {"notes": ["The bands are r²SCAN's, corrected by a fit to HSE06's own levels at 36 k-points. Near the edges the fit misses a point that is left out of it by about 1 meV, on average.", "The bands have a gap of 3.34 eV, against a gap of 2.26 eV in r²SCAN with spin–orbit coupling.", "Within 0.3 eV of their top, the valence bands have maxima at the zone-boundary point k = (0, 0, 1) (one valley), at the zone-boundary point k = (0, 0, 1) (one valley, shared by 2 bands, 0.10 eV lower), at Γ (one valley, 0.17 eV lower) and at Γ (one valley, 0.19 eV lower). Here k is in the reciprocal axes of the conventional cell. Valleys with a barrier of under 15 meV between them count as one.", "The highest power factor is sought among the dopings of 10¹⁷ to 10²¹ per cm³ that give the coefficient the carriers' own sign, and leave the Fermi level within 0.5 eV of the gap. At 300, 600 and 900 K it is still rising at one of those limits."], "on_the_method": {"known_error": "In our only tests with gaps over 1 eV in r²SCAN, on three oxides and TiCoSb, whose gaps reach 2.2 eV, it fell short of all 14 measured coefficients, typically by a third."}}, "run_times": {"this_property": ["r²SCAN+SOC single point with band energies, 4 runs (20 atoms, 32 k-points): from 16 s (bands at 6 k-points) to 74 s (bands at 88 k-points) on 16 vCPUs (AMD EPYC), summing to 2.6 min.", "Gaussian-process model of a hybrid's correction to the bands, 3 runs: 2 s each on 4 vCPUs (AMD EPYC), summing to 6 s.", "HSE06+SOC single point with band energies, 4 runs (20 atoms, 3×3×3 k-mesh, light settings): from 97 s (bands at 6 k-points) to 2.3 min (bands at 9 k-points) on 32 vCPUs (AMD EPYC), summing to 8.0 min.", "BoltzTraP2, band interpolation and Boltzmann transport (20 atoms, 34 bands, 141 irreducible k-points): 12 s on 4 vCPUs (AMD EPYC).", "BoltzTraP2, band interpolation and search for valleys (20 atoms, 34 bands, 141 irreducible k-points): 3 s on 4 vCPUs (AMD EPYC).", "Together these used 5.0 vCPU-hours."]}}